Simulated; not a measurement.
{"formula": "Rb2GeSi3O9", "space_group": "P6_3/m", "property": "phonon spectrum", "method": {"name": "harmonic phonons by finite displacements in r²SCAN", "program": "The DFT code for the forces and phonopy 4.13 for the interpolation, with our own scripts for the force constants and sums", "known_error": "In our tests of r²SCAN on insulators without moments, the highest optical frequency at Γ, without any longitudinal shift, was typically 1.3% from the measured one (91 crystals) and the entropy at 298 K 1.2% (62), with nine in ten within about 6 and 4%, but one soft polar mode was 30% too low."}, "notes": ["The force constants are from frozen waves at 4 distinct wavevectors, on a superlattice that is at least 13 Å across.", "The LO–TO splitting is from Born charges and ε∞ found by perturbation theory with r²SCAN.", "The sums over the modes are given whether or not the crystal survives to each temperature, and leave out anharmonicity and thermal expansion.", "An instability between the calculated wavevectors could be missed, as could a weak one to a uniform strain.", "The Debye temperature is that of a Debye spectrum with the same mean frequency, and can lie far from the usual one, which rests on the sound waves.", "The dispersion's lines are in the reciprocal axes of the conventional cell, and run from Γ up to the wave that doubles the primitive cell. A point with * is interpolated, which is least sure for the lowest branches, and can make a real mode imaginary. At ζ = 0 the longitudinal modes have their shift for that direction.", "The remaining notes are on the crystal's structure and ground state.", "The gap in r²SCAN is typically 20 to 30% too narrow, by our tests."], "values": {"has_imaginary_modes": false, "highest_frequency_cm-1": 1181, "optical_frequencies_at_gamma_cm-1": [79, 79, 83, 87, 87, 92, 92, 99, 105, 106, 108, 108, 109, 109, 155, 165, 165, 169, 169, 181, 225, 226, 229, 229, 241, 241, 245, 245, 250, 250, 291, 294, 294, 300, 307, 351, 351, 362, 372, 372, 386, 386, 390, 399, 399, 402, 402, 402, 402, 430, 430, 447, 447, 499, 501, 511, 511, 549, 549, 561, 566, 580, 597, 627, 635, 718, 718, 721, 721, 923, 923, 928, 930, 963, 963, 993, 993, 1008, 1008, 1013, 1013, 1024, 1032, 1042, 1042, 1081, 1181], "frequencies_at_zone_boundary_cm-1": {"M": [62, 65, 80, 80, 80, 81, 82, 85, 90, 92, 94, 99, 106, 107, 111, 117, 124, 137, 145, 150, 175, 197, 201, 207, 216, 220, 221, 226, 230, 250, 259, 266, 273, 273, 284, 293, 304, 306, 306, 325, 352, 358, 383, 386, 390, 393, 394, 399, 401, 407, 414, 453, 455, 466, 475, 477, 499, 508, 510, 533, 552, 553, 556, 557, 560, 594, 607, 621, 708, 712, 736, 740, 923, 927, 928, 942, 960, 993, 995, 1003, 1017, 1018, 1022, 1028, 1034, 1043, 1049, 1055, 1085, 1160], "A": [62, 62, 62, 62, 86, 86, 92, 92, 92, 92, 99, 99, 119, 119, 119, 119, 138, 138, 161, 161, 161, 161, 204, 204, 228, 228, 228, 228, 230, 230, 247, 247, 247, 247, 328, 328, 328, 328, 357, 357, 370, 370, 382, 382, 382, 382, 386, 386, 413, 413, 413, 413, 435, 435, 435, 435, 500, 500, 532, 532, 532, 532, 564, 564, 591, 591, 631, 631, 719, 719, 719, 719, 929, 929, 937, 937, 937, 937, 1010, 1010, 1010, 1010, 1025, 1025, 1025, 1025, 1052, 1052, 1168, 1168], "L": [73, 73, 81, 81, 85, 85, 87, 87, 90, 90, 90, 90, 111, 111, 119, 119, 151, 151, 166, 166, 184, 184, 187, 187, 195, 195, 218, 218, 240, 240, 253, 253, 271, 271, 298, 298, 308, 308, 337, 337, 357, 357, 375, 375, 379, 379, 400, 400, 416, 416, 427, 427, 455, 455, 474, 474, 498, 498, 535, 535, 551, 551, 555, 555, 575, 575, 616, 616, 710, 710, 735, 735, 928, 928, 935, 935, 963, 963, 1014, 1014, 1017, 1017, 1023, 1023, 1034, 1034, 1044, 1044, 1136, 1136]}, "dispersion_cm-1": {"(ζ, 0, 0)": {"ζ = 0": [0, 0, 0, 80, 80, 83, 87, 87, 92, 92, 99, 105, 106, 108, 108, 109, 124, 155, 165, 165, 169, 169, 181, 225, 226, 229, 229, 241, 241, 245, 247, 250, 250, 291, 294, 294, 300, 307, 351, 362, 363, 372, 372, 386, 386, 390, 399, 402, 402, 402, 402, 420, 430, 430, 447, 491, 499, 501, 511, 511, 549, 549, 561, 566, 580, 597, 627, 635, 718, 718, 721, 752, 923, 923, 928, 930, 963, 993, 993, 1003, 1008, 1008, 1013, 1024, 1032, 1042, 1042, 1074, 1081, 1181], "ζ = 1/4*": [47, 53, 66, 79, 82, 82, 85, 88, 91, 93, 94, 97, 104, 104, 114, 119, 122, 123, 155, 169, 176, 176, 198, 199, 214, 226, 226, 238, 241, 249, 249, 263, 266, 280, 295, 295, 301, 305, 314, 347, 353, 366, 382, 384, 387, 390, 394, 402, 404, 410, 414, 437, 442, 450, 453, 486, 501, 504, 511, 523, 548, 551, 559, 561, 574, 596, 619, 623, 712, 719, 726, 746, 923, 927, 929, 932, 961, 993, 994, 1003, 1014, 1015, 1021, 1023, 1029, 1043, 1046, 1064, 1085, 1170], "ζ = 1/2": [62, 65, 80, 80, 80, 81, 82, 85, 90, 92, 94, 99, 106, 107, 111, 117, 124, 137, 145, 150, 175, 197, 201, 207, 216, 220, 221, 226, 230, 250, 259, 266, 273, 273, 284, 293, 304, 306, 306, 325, 352, 358, 383, 386, 390, 393, 394, 399, 401, 407, 414, 453, 455, 466, 475, 477, 499, 508, 510, 533, 552, 553, 556, 557, 560, 594, 607, 621, 708, 712, 736, 740, 923, 927, 928, 942, 960, 993, 995, 1003, 1017, 1018, 1022, 1028, 1034, 1043, 1049, 1055, 1085, 1160]}, "(ζ, ζ, 0)": {"ζ = 0": [0, 0, 0, 80, 80, 83, 87, 87, 92, 92, 99, 105, 106, 108, 108, 109, 124, 155, 165, 165, 169, 169, 181, 225, 226, 229, 229, 241, 241, 245, 247, 250, 250, 291, 294, 294, 300, 307, 351, 362, 363, 372, 372, 386, 386, 390, 399, 402, 402, 402, 402, 420, 430, 430, 447, 491, 499, 501, 511, 511, 549, 549, 561, 566, 580, 597, 627, 635, 718, 718, 721, 752, 923, 923, 928, 930, 963, 993, 993, 1003, 1008, 1008, 1013, 1024, 1032, 1042, 1042, 1074, 1081, 1181], "ζ = 1/3*": [66, 66, 74, 78, 84, 84, 85, 88, 88, 89, 89, 98, 99, 99, 112, 125, 125, 145, 169, 169, 180, 192, 201, 201, 204, 204, 215, 230, 230, 251, 252, 252, 274, 281, 281, 299, 300, 305, 317, 317, 362, 362, 363, 384, 384, 386, 402, 402, 410, 410, 424, 449, 464, 464, 481, 481, 492, 499, 523, 523, 543, 555, 555, 556, 581, 581, 614, 614, 708, 716, 734, 734, 926, 926, 939, 939, 943, 994, 994, 1016, 1020, 1020, 1022, 1025, 1043, 1043, 1046, 1046, 1082, 1158], "ζ = 1/2": [62, 65, 80, 80, 80, 81, 82, 85, 90, 92, 94, 99, 106, 107, 111, 117, 124, 137, 145, 150, 175, 197, 201, 207, 216, 220, 221, 226, 230, 250, 259, 266, 273, 273, 284, 293, 304, 306, 306, 325, 352, 358, 383, 386, 390, 393, 394, 399, 401, 407, 414, 453, 455, 466, 475, 477, 499, 508, 510, 533, 552, 553, 556, 557, 560, 594, 607, 621, 708, 712, 736, 740, 923, 927, 928, 942, 960, 993, 995, 1003, 1017, 1018, 1022, 1028, 1034, 1043, 1049, 1055, 1085, 1160]}, "(0, 0, ζ)": {"ζ = 0": [0, 0, 0, 80, 80, 83, 87, 87, 92, 92, 99, 105, 108, 108, 109, 109, 114, 155, 165, 165, 169, 169, 181, 226, 227, 229, 229, 241, 241, 245, 245, 250, 250, 291, 294, 294, 300, 351, 351, 362, 372, 372, 386, 386, 390, 391, 399, 399, 402, 402, 402, 402, 430, 430, 447, 447, 499, 501, 511, 511, 549, 549, 561, 566, 584, 597, 627, 635, 718, 718, 721, 721, 923, 923, 928, 930, 963, 963, 993, 993, 1008, 1008, 1013, 1013, 1032, 1042, 1042, 1081, 1146, 1181], "ζ = 1/4*": [32, 32, 61, 76, 76, 84, 91, 91, 92, 92, 96, 104, 109, 109, 120, 127, 127, 142, 142, 151, 177, 177, 184, 226, 228, 233, 233, 234, 234, 241, 241, 248, 248, 250, 306, 306, 334, 346, 346, 361, 367, 380, 383, 383, 385, 388, 388, 389, 407, 407, 410, 410, 431, 431, 443, 443, 499, 501, 518, 518, 545, 545, 562, 565, 586, 596, 628, 634, 718, 718, 720, 720, 926, 926, 928, 930, 952, 952, 1004, 1004, 1008, 1008, 1013, 1013, 1037, 1038, 1038, 1071, 1154, 1178], "ζ = 1/2": [62, 62, 62, 62, 86, 86, 92, 92, 92, 92, 99, 99, 119, 119, 119, 119, 138, 138, 161, 161, 161, 161, 204, 204, 228, 228, 228, 228, 230, 230, 247, 247, 247, 247, 328, 328, 328, 328, 357, 357, 370, 370, 382, 382, 382, 382, 386, 386, 413, 413, 413, 413, 435, 435, 435, 435, 500, 500, 532, 532, 532, 532, 564, 564, 591, 591, 631, 631, 719, 719, 719, 719, 929, 929, 937, 937, 937, 937, 1010, 1010, 1010, 1010, 1025, 1025, 1025, 1025, 1052, 1052, 1168, 1168]}}, "density_of_states": {"bin_width_cm-1": 100, "percent_of_modes": [13, 13, 13, 13, 11, 10, 2, 4, 0, 7, 11, 2]}, "mean_frequency_cm-1": 460, "mean_frequency_by_element_cm-1": {"Rb": 92, "Ge": 285, "Si": 597, "O": 515}, "debye_temperature_of_the_mean_frequency_K": 882, "widest_gap_cm-1": 171, "branch_groups": [{"branches": 66, "range_cm-1": [0, 597], "kinetic_energy_percent": {"O": 58, "Rb": 18, "Si": 15}}, {"branches": 2, "range_cm-1": [607, 635], "kinetic_energy_percent": {"Si": 55, "O": 42}}, {"branches": 4, "range_cm-1": [708, 752], "kinetic_energy_percent": {"Si": 62, "O": 38}}, {"branches": 18, "range_cm-1": [923, 1181], "kinetic_energy_percent": {"O": 73, "Si": 27}}], "zero_point_energy_meV_per_atom": 85.5, "vibrational_free_energy_meV_per_atom": {"50 K": 85, "100 K": 84, "200 K": 75, "298 K": 59, "600 K": -20, "1000 K": -178}, "vibrational_entropy_J_per_K_mol_atoms": {"50 K": 1.5, "100 K": 5.0, "200 K": 12.1, "298 K": 18.0, "600 K": 31.7, "1000 K": 43.4}, "isochoric_heat_capacity_J_per_K_mol_atoms": {"50 K": 3.2, "100 K": 7.3, "200 K": 13.2, "298 K": 16.8, "600 K": 21.8, "1000 K": 23.7}, "isochoric_specific_heat_at_298_K_J_per_g_K": 0.534, "mean_on_site_force_constant_N_per_m": {"Rb": 47, "Ge": 439, "Si": 749, "O": 342}, "rms_displacement_along_one_axis_at_298_K_Å": {"Rb": 0.107, "Ge": 0.061, "Si": 0.063, "O": 0.089}, "rms_displacement_along_one_axis_at_0_K_Å": {"Rb": 0.048, "Ge": 0.033, "Si": 0.04, "O": 0.057}, "rms_displacement_by_axis_at_298_K_Å": {"Rb": {"c": 0.105, "perpendicular to c": 0.108}, "Ge": {"c": 0.054, "perpendicular to c": 0.064}, "Si": {"c": 0.064, "perpendicular to c": 0.062}, "O": {"c": 0.094, "perpendicular to c": 0.087}}}, "structure": {"cell": {"a": 6.828, "c": 9.753}, "sites": [["Rb", "4f", "1/3", "2/3", 0.0595], ["Ge", "2b", 0, 0, 0], ["Si", "6h", 0.3728, 0.1392, 0.25], ["O", "6h", 0.4988, 0.4175, 0.25], ["O", "12i", 0.034, 0.7919, 0.6092]], "relaxed_in": "r²SCAN", "starting_structure": "a calculated one from the Materials Cloud three-dimensional crystals database, as copied in the data set Massive Atomic Diversity"}, "ground_state": {"method": "r²SCAN", "program": "dft", "energy_above_hull_meV_per_atom": 0, "magnetic_order": "none"}, "notes_on_the_results": {"notes": ["The optical frequencies at Γ are without the shift of the longitudinal modes, which takes none above the highest.", "The zone's boundary is listed only where a wave doubles the cell. The softest mode there has 58% of its kinetic energy on O, 24% on Ge and 14% on Rb. O moves furthest."]}, "run_times": {"this_property": ["r²SCAN single point (30 atoms, 48 k-points): 17 s on 4 vCPUs (AMD EPYC).", "r²SCAN single point, 76 runs: from 11 s (30 atoms, 48 k-points) to 28 s (60 atoms, 24 k-points) on 16 vCPUs (AMD EPYC), summing to 26 min.", "r²SCAN DFPT permittivity and Born charges with their ground state (30 atoms, 48 k-points, further k-points of its own for the field's response): 17 s on 16 vCPUs (AMD EPYC).", "phonopy, phonon spectrum and thermal properties from given force constants (30 atoms): 7 s on 4 vCPUs (AMD EPYC).", "phonopy, phonon density of states from given force constants (30 atoms): 3 s on 4 vCPUs (AMD EPYC).", "phonopy, phonon dispersion from given force constants (30 atoms): 2 s on 4 vCPUs (AMD EPYC).", "Together these used 6.9 vCPU-hours."]}}